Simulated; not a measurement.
{"material": "amorphous Si₂Tm₂O₇ on 4H-SiC", "family": "amorphous insulators on GaN and silicon carbide", "design": {"channel": "4H-SiC", "host": "Si", "guest": "Tm", "share": 0.5, "nitrogen": 0}, "what": "one periodic stack of amorphous Si₂Tm₂O₇ and 4H-SiC(0001), with two interfaces", "formula": "Tm18C120H24O75Si138", "method": "Quenched from the melt with the learned potential PET-MAD, and partly relaxed in r²SCAN (our DFT code) with the channel's inner planes held. The barriers use this stack's line-up, HSE06 edges for the channel, and dielectric-dependent PBE0 edges for the vibrating glass. The channel is two mirrored halves, whose backs are capped with hydrogen and face each other across a gap.", "check_against_measurements": {"summary": "Barriers for holes were compared with 18 photoemission values from three groups, mostly of simple oxides on GaN. A change of insulator within one group's values was 0.63 eV off, against 1.03 eV for predicting no change, but among the metal oxides alone it was hardly better than predicting no change. Barriers for electrons failed the same check (1.6 eV off, no better than no change), and oxynitrides, the interface's own dipole and the other properties are unchecked.", "properties": {"barrier for holes": {"bar": "missed, with an error in a change of 0.63 eV, where 0.5 was allowed and predicting no change gives 1.03", "least_change_taken_as_resolved": "0.65 eV"}}, "failed": {"barrier for electrons": "an error in a change of 1.63 eV, against a bar of 0.50 and 1.60 for predicting no change"}}, "known_limit": "Against 12 measured cases on GaN and SiC, ten of this method's conduction edges were within about 0.8 eV, as often high as low. MgO's was about 3 eV too low, and that of an oxide of Al and Ti 1.5 eV too high. So a change in the barrier for electrons between insulators was no better than predicting none. Where our DFT code holds a lanthanide's 4f shell in the core, it uses pslibrary's PAW files with an added f projector. That projector was set by agreement with VASP, so a repeat in VASP isn't wholly independent.", "caveats": ["The learned potential treated Tm as Lu. DFT has Tm with its 4f shell in the core, so the edges leave out any 4f levels.", "By our own rule, a cell is partly crystallised if its cations' strongest Bragg peak is over half a perfect crystal's. Glassy ones have 0.15 to 0.4 of it, and some lie between.", "The hybrid's gaps of these glasses can miss those of real films by about 2 eV either way. Silica's is 9.9 eV against a measured 8.9 (Afanas'ev and Stesmans, 2000), and MgO's barriers on GaN are 2.3 eV for holes and 0.1 for electrons, against a measured 1.2 and 2.8 (Supardan and colleagues, 2019)."], "against_photoemission": "This very pair wasn't compared. In the check's SiO₂ on 4H-SiC, the insulator's conduction edge over the channel's valence edge is 0.13 eV above one group's measured value, and the barrier for holes is 0.88 eV above one group's measured value. This design may miss by another amount.", "quench_ps": 14.1, "partly_crystallised": false, "strongest_bragg_peak_of_the_cations": 0.327, "barriers_ev": {"electrons": 1.555, "holes": 2.604}, "r2scan_gap_at_one_k_point_ev": 2.114, "largest_force_left_ev_angstrom": 0.096, "structure_from_learned_potential": {"lattice_angstrom": [[9.228, 5.328, 0.0], [-9.228, 5.328, 0.0], [0.0, 0.0, 44.258]], "sites_fractional": [["Si", 0.9945, 0.507, 0.6208], ["Si", 0.1669, 0.8384, 0.6203], ["Si", 0.0023, 0.0025, 0.6203], ["Si", 0.1715, 0.3412, 0.6194], ["Si", 0.3257, 0.6694, 0.62], ["Si", 0.3365, 0.171, 0.6174], ["Si", 0.5002, 0.5078, 0.6193], ["Si", 0.6666, 0.8369, 0.62], ["Si", 0.5033, 0.0101, 0.6188], ["Si", 0.6666, 0.3351, 0.6149], ["Si", 0.8274, 0.6687, 0.6179], ["Si", 0.8354, 0.1731, 0.6207], ["C", 0.1623, 0.6704, 0.6056], ["C", 0.333, 0.0027, 0.6045], ["C", 0.1675, 0.1706, 0.606], ["C", 0.333, 0.5064, 0.6048], ["C", 0.4982, 0.8373, 0.6068], ["C", 0.4995, 0.3387, 0.6041], ["C", 0.6648, 0.6722, 0.6039], ["C", 0.8354, 0.0051, 0.6067], ["C", 0.671, 0.1695, 0.6034], ["C", 0.8316, 0.5039, 0.604], ["C", 0.9996, 0.836, 0.6055], ["C", 0.0015, 0.34, 0.607], ["Si", 0.1657, 0.6672, 0.5627], ["Si", 0.333, 0.9998, 0.5621], ["Si", 0.1666, 0.1671, 0.5625], ["Si", 0.3332, 0.5014, 0.5624], ["Si", 0.4995, 0.8336, 0.563], ["Si", 0.4995, 0.3345, 0.5617], ["Si", 0.6661, 0.6677, 0.562], ["Si", 0.8336, 0.0007, 0.563], ["Si", 0.6678, 0.1665, 0.5616], ["Si", 0.8337, 0.501, 0.5617], ["Si", 0.0001, 0.8338, 0.5626], ["Si", 0.0002, 0.3348, 0.5631], ["C", 0.1667, 0.5, 0.5482], ["C", 0.3333, 0.8333, 0.5482], ["C", 0.1667, 1.0, 0.5482], ["C", 0.3333, 0.3333, 0.5482], ["C", 0.5, 0.6667, 0.5482], ["C", 0.5, 0.1667, 0.5482], ["C", 0.6667, 0.5, 0.5482], ["C", 0.8333, 0.8333, 0.5482], ["C", 0.6667, 1.0, 0.5482], ["C", 0.8333, 0.3333, 0.5482], ["C", 0.0, 0.6667, 0.5482], ["C", 0.0, 0.1667, 0.5482], ["Si", 0.1667, 0.5, 0.5054], ["Si", 0.3333, 0.8333, 0.5054], ["Si", 0.1667, 1.0, 0.5054], ["Si", 0.3333, 0.3333, 0.5054], ["Si", 0.5, 0.6667, 0.5054], ["Si", 0.5, 0.1667, 0.5054], ["Si", 0.6667, 0.5, 0.5054], ["Si", 0.8333, 0.8333, 0.5054], ["Si", 0.6667, 1.0, 0.5054], ["Si", 0.8333, 0.3333, 0.5054], ["Si", 0.0, 0.6667, 0.5054], ["Si", 0.0, 0.1667, 0.5054], ["C", 0.1667, 0.6667, 0.4912], ["C", 0.3333, 0.0, 0.4912], ["C", 0.1667, 0.1667, 0.4912], ["C", 0.3333, 0.5, 0.4912], ["C", 0.5, 0.8333, 0.4912], ["C", 0.5, 0.3333, 0.4912], ["C", 0.6667, 0.6667, 0.4912], ["C", 0.8333, 0.0, 0.4912], ["C", 0.6667, 0.1667, 0.4912], ["C", 0.8333, 0.5, 0.4912], ["C", 0.0, 0.8333, 0.4912], ["C", 0.0, 0.3333, 0.4912], ["Si", 0.1667, 0.6667, 0.4485], ["Si", 0.3333, 0.0, 0.4485], ["Si", 0.1667, 0.1667, 0.4485], ["Si", 0.3333, 0.5, 0.4485], ["Si", 0.5, 0.8333, 0.4485], ["Si", 0.5, 0.3333, 0.4485], ["Si", 0.6667, 0.6667, 0.4485], ["Si", 0.8333, 0.0, 0.4485], ["Si", 0.6667, 0.1667, 0.4485], ["Si", 0.8333, 0.5, 0.4485], ["Si", 0.0, 0.8333, 0.4485], ["Si", 0.0, 0.3333, 0.4485], ["C", 1.0, 0.5, 0.4344], ["C", 0.1667, 0.8333, 0.4344], ["C", 0.0, 0.0, 0.4344], ["C", 0.1667, 0.3333, 0.4344], ["C", 0.3333, 0.6667, 0.4344], ["C", 0.3333, 0.1667, 0.4344], ["C", 0.5, 0.5, 0.4344], ["C", 0.6667, 0.8333, 0.4344], ["C", 0.5, 1.0, 0.4344], ["C", 0.6667, 0.3333, 0.4344], ["C", 0.8333, 0.6667, 0.4344], ["C", 0.8333, 0.1667, 0.4344], ["Si", 1.0, 0.5, 0.3916], ["Si", 0.1667, 0.8333, 0.3916], ["Si", 0.0, 0.0, 0.3916], ["Si", 0.1667, 0.3333, 0.3916], ["Si", 0.3333, 0.6667, 0.3916], ["Si", 0.3333, 0.1667, 0.3916], ["Si", 0.5, 0.5, 0.3916], ["Si", 0.6667, 0.8333, 0.3916], ["Si", 0.5, 1.0, 0.3916], ["Si", 0.6667, 0.3333, 0.3916], ["Si", 0.8333, 0.6667, 0.3916], ["Si", 0.8333, 0.1667, 0.3916], ["C", 0.1667, 0.6667, 0.3774], ["C", 0.3333, 0.0, 0.3774], ["C", 0.1667, 0.1667, 0.3774], ["C", 0.3333, 0.5, 0.3774], ["C", 0.5, 0.8333, 0.3774], ["C", 0.5, 0.3333, 0.3774], ["C", 0.6667, 0.6667, 0.3774], ["C", 0.8333, 0.0, 0.3774], ["C", 0.6667, 0.1667, 0.3774], ["C", 0.8333, 0.5, 0.3774], ["C", 0.0, 0.8333, 0.3774], ["C", 0.0, 0.3333, 0.3774], ["H", 0.1667, 0.6667, 0.3532], ["H", 0.3333, 0.0, 0.3532], ["H", 0.1667, 0.1667, 0.3532], ["H", 0.3333, 0.5, 0.3532], ["H", 0.5, 0.8333, 0.3532], ["H", 0.5, 0.3333, 0.3532], ["H", 0.6667, 0.6667, 0.3532], ["H", 0.8333, 0.0, 0.3532], ["H", 0.6667, 0.1667, 0.3532], ["H", 0.8333, 0.5, 0.3532], ["H", 0.0, 0.8333, 0.3532], ["H", 0.0, 0.3333, 0.3532], ["Si", 0.9951, 0.4935, 0.9986], ["Si", 0.1666, 0.8351, 0.0015], ["Si", 0.9945, 0.9992, 0.999], ["Si", 0.1668, 0.333, 0.9978], ["Si", 0.3331, 0.6669, 0.0071], ["Si", 0.3325, 0.1654, 0.0014], ["Si", 0.5035, 0.5002, 0.9981], ["Si", 0.6725, 0.836, 0.9991], ["Si", 0.5014, 0.0074, 0.0004], ["Si", 0.6674, 0.3343, 0.0008], ["Si", 0.8364, 0.6626, 0.0005], ["Si", 0.8309, 0.1693, 0.9986], ["C", 0.1644, 0.665, 0.0137], ["C", 0.3334, 0.0001, 0.0153], ["C", 0.165, 0.1662, 0.0129], ["C", 0.3344, 0.4997, 0.0134], ["C", 0.5019, 0.8361, 0.0122], ["C", 0.4981, 0.3334, 0.0145], ["C", 0.6684, 0.6669, 0.0132], ["C", 0.8324, 0.0022, 0.0144], ["C", 0.6659, 0.1667, 0.0152], ["C", 0.8353, 0.4988, 0.0154], ["C", 0.9998, 0.8348, 0.0142], ["C", 0.002, 0.3325, 0.0136], ["Si", 0.1653, 0.6657, 0.0574], ["Si", 0.3337, 0.0009, 0.0575], ["Si", 0.1656, 0.1665, 0.0564], ["Si", 0.3332, 0.4991, 0.0572], ["Si", 0.5014, 0.8347, 0.0571], ["Si", 0.4999, 0.3336, 0.0569], ["Si", 0.6674, 0.6665, 0.0563], ["Si", 0.8335, 0.0007, 0.0566], ["Si", 0.6668, 0.1669, 0.0571], ["Si", 0.8336, 0.4993, 0.0572], ["Si", 0.9996, 0.834, 0.0569], ["Si", 0.9999, 0.3326, 0.0562], ["C", 0.1667, 0.5, 0.071], ["C", 0.3333, 0.8333, 0.071], ["C", 0.1667, 1.0, 0.071], ["C", 0.3333, 0.3333, 0.071], ["C", 0.5, 0.6667, 0.071], ["C", 0.5, 0.1667, 0.071], ["C", 0.6667, 0.5, 0.071], ["C", 0.8333, 0.8333, 0.071], ["C", 0.6667, 1.0, 0.071], ["C", 0.8333, 0.3333, 0.071], ["C", 0.0, 0.6667, 0.071], ["C", 0.0, 0.1667, 0.071], ["Si", 0.1667, 0.5, 0.1138], ["Si", 0.3333, 0.8333, 0.1138], ["Si", 0.1667, 1.0, 0.1138], ["Si", 0.3333, 0.3333, 0.1138], ["Si", 0.5, 0.6667, 0.1138], ["Si", 0.5, 0.1667, 0.1138], ["Si", 0.6667, 0.5, 0.1138], ["Si", 0.8333, 0.8333, 0.1138], ["Si", 0.6667, 1.0, 0.1138], ["Si", 0.8333, 0.3333, 0.1138], ["Si", 0.0, 0.6667, 0.1138], ["Si", 0.0, 0.1667, 0.1138], ["C", 0.1667, 0.6667, 0.128], ["C", 0.3333, 0.0, 0.128], ["C", 0.1667, 0.1667, 0.128], ["C", 0.3333, 0.5, 0.128], ["C", 0.5, 0.8333, 0.128], ["C", 0.5, 0.3333, 0.128], ["C", 0.6667, 0.6667, 0.128], ["C", 0.8333, 0.0, 0.128], ["C", 0.6667, 0.1667, 0.128], ["C", 0.8333, 0.5, 0.128], ["C", 0.0, 0.8333, 0.128], ["C", 0.0, 0.3333, 0.128], ["Si", 0.1667, 0.6667, 0.1707], ["Si", 0.3333, 0.0, 0.1707], ["Si", 0.1667, 0.1667, 0.1707], ["Si", 0.3333, 0.5, 0.1707], ["Si", 0.5, 0.8333, 0.1707], ["Si", 0.5, 0.3333, 0.1707], ["Si", 0.6667, 0.6667, 0.1707], ["Si", 0.8333, 0.0, 0.1707], ["Si", 0.6667, 0.1667, 0.1707], ["Si", 0.8333, 0.5, 0.1707], ["Si", 0.0, 0.8333, 0.1707], ["Si", 0.0, 0.3333, 0.1707], ["C", 1.0, 0.5, 0.1848], ["C", 0.1667, 0.8333, 0.1848], ["C", 0.0, 0.0, 0.1848], ["C", 0.1667, 0.3333, 0.1848], ["C", 0.3333, 0.6667, 0.1848], ["C", 0.3333, 0.1667, 0.1848], ["C", 0.5, 0.5, 0.1848], ["C", 0.6667, 0.8333, 0.1848], ["C", 0.5, 1.0, 0.1848], ["C", 0.6667, 0.3333, 0.1848], ["C", 0.8333, 0.6667, 0.1848], ["C", 0.8333, 0.1667, 0.1848], ["Si", 1.0, 0.5, 0.2276], ["Si", 0.1667, 0.8333, 0.2276], ["Si", 0.0, 0.0, 0.2276], ["Si", 0.1667, 0.3333, 0.2276], ["Si", 0.3333, 0.6667, 0.2276], ["Si", 0.3333, 0.1667, 0.2276], ["Si", 0.5, 0.5, 0.2276], ["Si", 0.6667, 0.8333, 0.2276], ["Si", 0.5, 1.0, 0.2276], ["Si", 0.6667, 0.3333, 0.2276], ["Si", 0.8333, 0.6667, 0.2276], ["Si", 0.8333, 0.1667, 0.2276], ["C", 0.1667, 0.6667, 0.2418], ["C", 0.3333, 0.0, 0.2418], ["C", 0.1667, 0.1667, 0.2418], ["C", 0.3333, 0.5, 0.2418], ["C", 0.5, 0.8333, 0.2418], ["C", 0.5, 0.3333, 0.2418], ["C", 0.6667, 0.6667, 0.2418], ["C", 0.8333, 0.0, 0.2418], ["C", 0.6667, 0.1667, 0.2418], ["C", 0.8333, 0.5, 0.2418], ["C", 0.0, 0.8333, 0.2418], ["C", 0.0, 0.3333, 0.2418], ["H", 0.1667, 0.6667, 0.266], ["H", 0.3333, 0.0, 0.266], ["H", 0.1667, 0.1667, 0.266], ["H", 0.3333, 0.5, 0.266], ["H", 0.5, 0.8333, 0.266], ["H", 0.5, 0.3333, 0.266], ["H", 0.6667, 0.6667, 0.266], ["H", 0.8333, 0.0, 0.266], ["H", 0.6667, 0.1667, 0.266], ["H", 0.8333, 0.5, 0.266], ["H", 0.0, 0.8333, 0.266], ["H", 0.0, 0.3333, 0.266], ["O", 0.0478, 0.6305, 0.7962], ["Si", 0.192, 0.7935, 0.9314], ["O", 0.8808, 0.4495, 0.8455], ["O", 0.0021, 0.9556, 0.7229], ["Tm", 0.5728, 0.2621, 0.7389], ["Tm", 0.605, 0.7186, 0.8247], ["O", 0.1525, 0.898, 0.7869], ["O", 0.1749, 0.8421, 0.9652], ["Tm", 0.7656, 0.488, 0.6872], ["O", 0.5178, 0.0577, 0.8232], ["O", 0.7706, 0.5177, 0.9098], ["O", 0.9392, 0.6985, 0.7032], ["Tm", 0.1281, 0.667, 0.6903], ["O", 0.8402, 0.1814, 0.6582], ["Si", 0.8675, 0.6665, 0.9285], ["O", 0.8927, 0.2231, 0.8468], ["O", 0.4542, 0.0093, 0.7572], ["Si", 0.4495, 0.8826, 0.8267], ["Si", 0.8286, 0.9228, 0.9396], ["O", 0.7615, 0.2834, 0.7071], ["O", 0.8717, 0.1015, 0.7127], ["O", 0.3566, 0.2039, 0.7513], ["O", 0.598, 0.299, 0.7909], ["Si", 0.1834, 0.3648, 0.692], ["O", 0.9035, 0.3602, 0.779], ["O", 0.0358, 0.3708, 0.6986], ["Tm", 0.7526, 0.0265, 0.8718], ["O", 0.312, 0.9556, 0.9174], ["O", 0.3101, 0.4924, 0.7119], ["O", 0.4764, 0.8011, 0.7982], ["O", 0.8272, 0.7901, 0.9214], ["Tm", 0.4798, 0.6684, 0.6828], ["O", 0.4348, 0.0745, 0.7024], ["Si", 0.4113, 0.084, 0.9421], ["O", 0.3284, 0.1495, 0.9634], ["O", 0.1573, 0.2109, 0.7064], ["Tm", 0.3881, 0.6869, 0.7584], ["O", 0.8202, 0.9224, 0.8237], ["O", 0.5692, 0.3304, 0.8487], ["O", 0.4986, 0.52, 0.6554], ["Tm", 0.3629, 0.3359, 0.9305], ["O", 0.1733, 0.8475, 0.6578], ["Si", 0.2722, 0.4489, 0.8632], ["O", 0.2889, 0.4436, 0.9002], ["Tm", 0.1315, 0.4677, 0.9294], ["O", 0.4004, 0.8001, 0.7165], ["Tm", 0.7608, 0.2656, 0.8146], ["O", 0.6921, 0.4973, 0.7373], ["Si", 0.049, 0.5093, 0.7722], ["O", 0.4924, 0.0217, 0.9632], ["O", 0.8224, 0.1784, 0.9628], ["O", 0.3547, 0.168, 0.6552], ["Tm", 0.2842, 0.346, 0.7646], ["O", 0.2069, 0.8736, 0.7214], ["O", 0.997, 0.4884, 0.9624], ["Si", 0.5113, 0.1908, 0.6716], ["O", 0.9753, 0.5189, 0.6574], ["O", 0.8218, 0.0258, 0.9148], ["Tm", 0.3555, 0.0962, 0.7929], ["O", 0.8065, 0.6609, 0.6543], ["O", 0.2707, 0.0784, 0.8401], ["O", 0.1869, 0.3424, 0.9608], ["O", 0.3056, 0.6648, 0.6572], ["O", 0.9737, 0.9932, 0.9621], ["Si", 0.1875, 0.137, 0.8619], ["Si", 0.9703, 0.3824, 0.8631], ["O", 0.1913, 0.2822, 0.8505], ["O", 0.2589, 0.6907, 0.9306], ["O", 0.5055, 0.577, 0.7639], ["O", 0.143, 0.4897, 0.8578], ["O", 0.5404, 0.8606, 0.8534], ["O", 0.6686, 0.8343, 0.6573], ["O", 0.0667, 0.5946, 0.7404], ["Si", 0.3806, 0.9383, 0.7254], ["O", 0.766, 0.7448, 0.8633], ["Si", 0.8686, 0.2338, 0.6933], ["O", 0.5164, 0.049, 0.6547], ["Si", 0.6639, 0.6287, 0.7467], ["O", 0.653, 0.1415, 0.8867], ["O", 0.4948, 0.4927, 0.9621], ["Si", 0.12, 0.7835, 0.8143], ["O", 0.0126, 0.9966, 0.6577], ["Tm", 0.7513, 0.2752, 0.9289], ["O", 0.0341, 0.727, 0.9158], ["O", 0.8001, 0.7442, 0.7657], ["Si", 0.0136, 0.1109, 0.7297], ["Si", 0.5454, 0.384, 0.8148], ["O", 0.6582, 0.3199, 0.6516], ["O", 0.3803, 0.3227, 0.8049], ["Tm", 0.8388, 0.8296, 0.6857], ["Tm", 0.4528, 0.126, 0.8742], ["O", 0.9924, 0.7798, 0.8358], ["O", 0.4199, 0.553, 0.8466], ["O", 0.272, 0.8161, 0.8305], ["O", 0.6499, 0.7058, 0.7153], ["O", 0.0179, 0.0087, 0.8655], ["O", 0.279, 0.1754, 0.8928], ["O", 0.2017, 0.5064, 0.7756], ["O", 0.6866, 0.8502, 0.9625], ["O", 0.8532, 0.6529, 0.9647], ["Tm", 0.9984, 0.765, 0.7498], ["Tm", 0.7591, 0.5418, 0.8625], ["O", 0.0618, 0.183, 0.7616], ["O", 0.6672, 0.3362, 0.9653], ["O", 0.9485, 0.3719, 0.8996], ["O", 0.6622, 0.5526, 0.8169], ["Tm", 0.1907, 0.0222, 0.6886], ["Si", 0.9069, 0.8704, 0.8452], ["O", 0.5063, 0.2208, 0.9204], ["O", 0.5391, 0.3238, 0.6952], ["O", 0.1911, 0.3479, 0.6562]]}, "structure_after_r2scan": {"lattice_angstrom": [[9.228, 5.328, 0.0], [-9.228, 5.328, 0.0], [0.0, 0.0, 44.258]], "sites_fractional": [["Si", 0.9939, 0.503, 0.6207], ["Si", 0.1663, 0.8351, 0.6203], ["Si", 0.0018, 0.9993, 0.6205], ["Si", 0.1704, 0.3377, 0.6196], ["Si", 0.3252, 0.6663, 0.6197], ["Si", 0.3359, 0.1679, 0.6175], ["Si", 0.4994, 0.5037, 0.6191], ["Si", 0.6665, 0.834, 0.6201], ["Si", 0.5028, 0.007, 0.6185], ["Si", 0.6656, 0.3319, 0.615], ["Si", 0.8266, 0.6648, 0.618], ["Si", 0.8347, 0.1695, 0.6205], ["C", 0.1619, 0.6676, 0.6055], ["C", 0.3323, 0.9999, 0.6045], ["C", 0.1671, 0.1681, 0.6062], ["C", 0.332, 0.5028, 0.6048], ["C", 0.4981, 0.8347, 0.6068], ["C", 0.4989, 0.3355, 0.604], ["C", 0.6644, 0.6692, 0.6039], ["C", 0.8349, 0.0022, 0.6068], ["C", 0.6707, 0.1672, 0.6034], ["C", 0.8309, 0.5006, 0.604], ["C", 0.9988, 0.8329, 0.6056], ["C", 0.0011, 0.3367, 0.6069], ["Si", 0.1655, 0.6667, 0.5627], ["Si", 0.3327, 0.9993, 0.5622], ["Si", 0.1665, 0.1667, 0.5627], ["Si", 0.333, 0.5007, 0.5624], ["Si", 0.4996, 0.8333, 0.563], ["Si", 0.4994, 0.334, 0.5618], ["Si", 0.666, 0.6672, 0.5621], ["Si", 0.8336, 0.0002, 0.5631], ["Si", 0.6679, 0.1662, 0.5616], ["Si", 0.8335, 0.5004, 0.5618], ["Si", 0.9999, 0.8332, 0.5627], ["Si", 0.0002, 0.3343, 0.5632], ["C", 0.1667, 0.5, 0.5482], ["C", 0.3333, 0.8333, 0.5482], ["C", 0.1667, 1.0, 0.5482], ["C", 0.3333, 0.3333, 0.5482], ["C", 0.5, 0.6667, 0.5482], ["C", 0.5, 0.1667, 0.5482], ["C", 0.6667, 0.5, 0.5482], ["C", 0.8333, 0.8333, 0.5482], ["C", 0.6667, 1.0, 0.5482], ["C", 0.8333, 0.3333, 0.5482], ["C", 0.0, 0.6667, 0.5482], ["C", 0.0, 0.1667, 0.5482], ["Si", 0.1667, 0.5, 0.5054], ["Si", 0.3333, 0.8333, 0.5054], ["Si", 0.1667, 1.0, 0.5054], ["Si", 0.3333, 0.3333, 0.5054], ["Si", 0.5, 0.6667, 0.5054], ["Si", 0.5, 0.1667, 0.5054], ["Si", 0.6667, 0.5, 0.5054], ["Si", 0.8333, 0.8333, 0.5054], ["Si", 0.6667, 1.0, 0.5054], ["Si", 0.8333, 0.3333, 0.5054], ["Si", 0.0, 0.6667, 0.5054], ["Si", 0.0, 0.1667, 0.5054], ["C", 0.1667, 0.6667, 0.4912], ["C", 0.3333, 0.0, 0.4912], ["C", 0.1667, 0.1667, 0.4912], ["C", 0.3333, 0.5, 0.4912], ["C", 0.5, 0.8333, 0.4912], ["C", 0.5, 0.3333, 0.4912], ["C", 0.6667, 0.6667, 0.4912], ["C", 0.8333, 0.0, 0.4912], ["C", 0.6667, 0.1667, 0.4912], ["C", 0.8333, 0.5, 0.4912], ["C", 0.0, 0.8333, 0.4912], ["C", 0.0, 0.3333, 0.4912], ["Si", 0.1667, 0.6667, 0.4485], ["Si", 0.3333, 0.0, 0.4485], ["Si", 0.1667, 0.1667, 0.4485], ["Si", 0.3333, 0.5, 0.4485], ["Si", 0.5, 0.8333, 0.4485], ["Si", 0.5, 0.3333, 0.4485], ["Si", 0.6667, 0.6667, 0.4485], ["Si", 0.8333, 0.0, 0.4485], ["Si", 0.6667, 0.1667, 0.4485], ["Si", 0.8333, 0.5, 0.4485], ["Si", 0.0, 0.8333, 0.4485], ["Si", 0.0, 0.3333, 0.4485], ["C", 1.0, 0.5, 0.4344], ["C", 0.1667, 0.8333, 0.4344], ["C", 0.0, 0.0, 0.4344], ["C", 0.1667, 0.3333, 0.4344], ["C", 0.3333, 0.6667, 0.4344], ["C", 0.3333, 0.1667, 0.4344], ["C", 0.5, 0.5, 0.4344], ["C", 0.6667, 0.8333, 0.4344], ["C", 0.5, 1.0, 0.4344], ["C", 0.6667, 0.3333, 0.4344], ["C", 0.8333, 0.6667, 0.4344], ["C", 0.8333, 0.1667, 0.4344], ["Si", 1.0, 0.5, 0.3916], ["Si", 0.1667, 0.8333, 0.3916], ["Si", 0.0, 0.0, 0.3916], ["Si", 0.1667, 0.3333, 0.3916], ["Si", 0.3333, 0.6667, 0.3916], ["Si", 0.3333, 0.1667, 0.3916], ["Si", 0.5, 0.5, 0.3916], ["Si", 0.6667, 0.8333, 0.3916], ["Si", 0.5, 1.0, 0.3916], ["Si", 0.6667, 0.3333, 0.3916], ["Si", 0.8333, 0.6667, 0.3916], ["Si", 0.8333, 0.1667, 0.3916], ["C", 0.1667, 0.6667, 0.3774], ["C", 0.3333, 0.0, 0.3774], ["C", 0.1667, 0.1667, 0.3774], ["C", 0.3333, 0.5, 0.3774], ["C", 0.5, 0.8333, 0.3774], ["C", 0.5, 0.3333, 0.3774], ["C", 0.6667, 0.6667, 0.3774], ["C", 0.8333, 0.0, 0.3774], ["C", 0.6667, 0.1667, 0.3774], ["C", 0.8333, 0.5, 0.3774], ["C", 0.0, 0.8333, 0.3774], ["C", 0.0, 0.3333, 0.3774], ["H", 0.1667, 0.6667, 0.3532], ["H", 0.3333, 0.0, 0.3532], ["H", 0.1667, 0.1667, 0.3532], ["H", 0.3333, 0.5, 0.3532], ["H", 0.5, 0.8333, 0.3532], ["H", 0.5, 0.3333, 0.3532], ["H", 0.6667, 0.6667, 0.3532], ["H", 0.8333, 0.0, 0.3532], ["H", 0.6667, 0.1667, 0.3532], ["H", 0.8333, 0.5, 0.3532], ["H", 0.0, 0.8333, 0.3532], ["H", 0.0, 0.3333, 0.3532], ["Si", 0.9964, 0.492, 0.9988], ["Si", 0.167, 0.8326, 0.0017], ["Si", 0.9954, 0.9964, 0.9993], ["Si", 0.1673, 0.3304, 0.9979], ["Si", 0.3333, 0.6652, 0.0064], ["Si", 0.3328, 0.1624, 0.0013], ["Si", 0.5034, 0.4978, 0.9979], ["Si", 0.6735, 0.8333, 0.999], ["Si", 0.5023, 0.0051, 0.0006], ["Si", 0.6683, 0.3323, 0.0003], ["Si", 0.8367, 0.6603, 0.0005], ["Si", 0.8322, 0.167, 0.9988], ["C", 0.1652, 0.6636, 0.014], ["C", 0.3338, 0.9979, 0.0153], ["C", 0.1656, 0.1637, 0.0128], ["C", 0.3347, 0.4984, 0.0132], ["C", 0.5028, 0.834, 0.0121], ["C", 0.4986, 0.331, 0.0141], ["C", 0.6688, 0.6646, 0.0131], ["C", 0.8331, 0.0001, 0.0143], ["C", 0.6669, 0.1651, 0.0151], ["C", 0.8353, 0.4968, 0.0152], ["C", 0.0002, 0.8322, 0.0142], ["C", 0.0027, 0.3306, 0.0136], ["Si", 0.1654, 0.6654, 0.0574], ["Si", 0.3339, 0.0006, 0.0574], ["Si", 0.1656, 0.166, 0.0563], ["Si", 0.3331, 0.499, 0.057], ["Si", 0.5013, 0.8342, 0.0571], ["Si", 0.5001, 0.3332, 0.0565], ["Si", 0.6675, 0.666, 0.0561], ["Si", 0.8336, 0.0002, 0.0565], ["Si", 0.6669, 0.1667, 0.0569], ["Si", 0.8335, 0.4988, 0.0569], ["Si", 0.9996, 0.8335, 0.0568], ["Si", 0.0, 0.3322, 0.0562], ["C", 0.1667, 0.5, 0.071], ["C", 0.3333, 0.8333, 0.071], ["C", 0.1667, 1.0, 0.071], ["C", 0.3333, 0.3333, 0.071], ["C", 0.5, 0.6667, 0.071], ["C", 0.5, 0.1667, 0.071], ["C", 0.6667, 0.5, 0.071], ["C", 0.8333, 0.8333, 0.071], ["C", 0.6667, 1.0, 0.071], ["C", 0.8333, 0.3333, 0.071], ["C", 0.0, 0.6667, 0.071], ["C", 0.0, 0.1667, 0.071], ["Si", 0.1667, 0.5, 0.1138], ["Si", 0.3333, 0.8333, 0.1138], ["Si", 0.1667, 1.0, 0.1138], ["Si", 0.3333, 0.3333, 0.1138], ["Si", 0.5, 0.6667, 0.1138], ["Si", 0.5, 0.1667, 0.1138], ["Si", 0.6667, 0.5, 0.1138], ["Si", 0.8333, 0.8333, 0.1138], ["Si", 0.6667, 1.0, 0.1138], ["Si", 0.8333, 0.3333, 0.1138], ["Si", 0.0, 0.6667, 0.1138], ["Si", 0.0, 0.1667, 0.1138], ["C", 0.1667, 0.6667, 0.128], ["C", 0.3333, 0.0, 0.128], ["C", 0.1667, 0.1667, 0.128], ["C", 0.3333, 0.5, 0.128], ["C", 0.5, 0.8333, 0.128], ["C", 0.5, 0.3333, 0.128], ["C", 0.6667, 0.6667, 0.128], ["C", 0.8333, 0.0, 0.128], ["C", 0.6667, 0.1667, 0.128], ["C", 0.8333, 0.5, 0.128], ["C", 0.0, 0.8333, 0.128], ["C", 0.0, 0.3333, 0.128], ["Si", 0.1667, 0.6667, 0.1707], ["Si", 0.3333, 0.0, 0.1707], ["Si", 0.1667, 0.1667, 0.1707], ["Si", 0.3333, 0.5, 0.1707], ["Si", 0.5, 0.8333, 0.1707], ["Si", 0.5, 0.3333, 0.1707], ["Si", 0.6667, 0.6667, 0.1707], ["Si", 0.8333, 0.0, 0.1707], ["Si", 0.6667, 0.1667, 0.1707], ["Si", 0.8333, 0.5, 0.1707], ["Si", 0.0, 0.8333, 0.1707], ["Si", 0.0, 0.3333, 0.1707], ["C", 1.0, 0.5, 0.1848], ["C", 0.1667, 0.8333, 0.1848], ["C", 0.0, 0.0, 0.1848], ["C", 0.1667, 0.3333, 0.1848], ["C", 0.3333, 0.6667, 0.1848], ["C", 0.3333, 0.1667, 0.1848], ["C", 0.5, 0.5, 0.1848], ["C", 0.6667, 0.8333, 0.1848], ["C", 0.5, 1.0, 0.1848], ["C", 0.6667, 0.3333, 0.1848], ["C", 0.8333, 0.6667, 0.1848], ["C", 0.8333, 0.1667, 0.1848], ["Si", 1.0, 0.5, 0.2276], ["Si", 0.1667, 0.8333, 0.2276], ["Si", 0.0, 0.0, 0.2276], ["Si", 0.1667, 0.3333, 0.2276], ["Si", 0.3333, 0.6667, 0.2276], ["Si", 0.3333, 0.1667, 0.2276], ["Si", 0.5, 0.5, 0.2276], ["Si", 0.6667, 0.8333, 0.2276], ["Si", 0.5, 1.0, 0.2276], ["Si", 0.6667, 0.3333, 0.2276], ["Si", 0.8333, 0.6667, 0.2276], ["Si", 0.8333, 0.1667, 0.2276], ["C", 0.1667, 0.6667, 0.2418], ["C", 0.3333, 0.0, 0.2418], ["C", 0.1667, 0.1667, 0.2418], ["C", 0.3333, 0.5, 0.2418], ["C", 0.5, 0.8333, 0.2418], ["C", 0.5, 0.3333, 0.2418], ["C", 0.6667, 0.6667, 0.2418], ["C", 0.8333, 0.0, 0.2418], ["C", 0.6667, 0.1667, 0.2418], ["C", 0.8333, 0.5, 0.2418], ["C", 0.0, 0.8333, 0.2418], ["C", 0.0, 0.3333, 0.2418], ["H", 0.1667, 0.6667, 0.266], ["H", 0.3333, 0.0, 0.266], ["H", 0.1667, 0.1667, 0.266], ["H", 0.3333, 0.5, 0.266], ["H", 0.5, 0.8333, 0.266], ["H", 0.5, 0.3333, 0.266], ["H", 0.6667, 0.6667, 0.266], ["H", 0.8333, 0.0, 0.266], ["H", 0.6667, 0.1667, 0.266], ["H", 0.8333, 0.5, 0.266], ["H", 0.0, 0.8333, 0.266], ["H", 0.0, 0.3333, 0.266], ["O", 0.0459, 0.602, 0.7992], ["Si", 0.1933, 0.7836, 0.9322], ["O", 0.8715, 0.4205, 0.8449], ["O", 0.0018, 0.9447, 0.7227], ["Tm", 0.5705, 0.2471, 0.7394], ["Tm", 0.6002, 0.6968, 0.8218], ["O", 0.1501, 0.8708, 0.7882], ["O", 0.1779, 0.8388, 0.9653], ["Tm", 0.761, 0.4795, 0.6876], ["O", 0.5124, 0.0335, 0.8226], ["O", 0.7721, 0.5093, 0.9097], ["O", 0.9396, 0.6842, 0.704], ["Tm", 0.1318, 0.6609, 0.6898], ["O", 0.8384, 0.1736, 0.658], ["Si", 0.8685, 0.6579, 0.9285], ["O", 0.8878, 0.1978, 0.8472], ["O", 0.4566, 0.9967, 0.7566], ["Si", 0.4435, 0.858, 0.8263], ["Si", 0.8325, 0.9151, 0.9399], ["O", 0.7538, 0.2674, 0.7067], ["O", 0.8676, 0.0871, 0.7123], ["O", 0.3508, 0.1823, 0.7518], ["O", 0.596, 0.2769, 0.7915], ["Si", 0.1778, 0.3563, 0.6924], ["O", 0.896, 0.3425, 0.777], ["O", 0.0286, 0.3586, 0.6993], ["Tm", 0.7477, 0.0005, 0.8724], ["O", 0.3119, 0.9445, 0.9176], ["O", 0.3035, 0.489, 0.7115], ["O", 0.4605, 0.7752, 0.7969], ["O", 0.8323, 0.7843, 0.9209], ["Tm", 0.4792, 0.6615, 0.6824], ["O", 0.4331, 0.0641, 0.702], ["Si", 0.4082, 0.0746, 0.9421], ["O", 0.327, 0.1427, 0.9632], ["O", 0.1546, 0.2041, 0.7074], ["Tm", 0.3663, 0.6601, 0.7564], ["O", 0.8202, 0.9006, 0.8216], ["O", 0.5671, 0.3121, 0.8497], ["O", 0.4972, 0.5125, 0.6553], ["Tm", 0.3632, 0.3282, 0.9304], ["O", 0.1723, 0.8419, 0.6579], ["Si", 0.2678, 0.4292, 0.8622], ["O", 0.285, 0.4292, 0.8993], ["Tm", 0.1292, 0.4579, 0.9292], ["O", 0.3977, 0.7892, 0.7152], ["Tm", 0.7577, 0.2372, 0.8135], ["O", 0.689, 0.4826, 0.7382], ["Si", 0.0475, 0.49, 0.7733], ["O", 0.4943, 0.0183, 0.9632], ["O", 0.8258, 0.1741, 0.9629], ["O", 0.3537, 0.1631, 0.6552], ["Tm", 0.28, 0.3239, 0.7667], ["O", 0.2064, 0.8649, 0.7215], ["O", 0.0025, 0.4877, 0.9626], ["Si", 0.5096, 0.1837, 0.6716], ["O", 0.9761, 0.5128, 0.6574], ["O", 0.8268, 0.0198, 0.9153], ["Tm", 0.3523, 0.073, 0.7936], ["O", 0.8067, 0.6541, 0.6545], ["O", 0.266, 0.0569, 0.8408], ["O", 0.1878, 0.3369, 0.9608], ["O", 0.3055, 0.66, 0.6568], ["O", 0.9763, 0.9868, 0.9624], ["Si", 0.1826, 0.1167, 0.8623], ["Si", 0.9641, 0.3587, 0.8629], ["O", 0.1863, 0.2611, 0.8502], ["O", 0.2621, 0.682, 0.9318], ["O", 0.499, 0.5612, 0.7637], ["O", 0.1362, 0.467, 0.8568], ["O", 0.5399, 0.8367, 0.8516], ["O", 0.6689, 0.8283, 0.6574], ["O", 0.0878, 0.5934, 0.743], ["Si", 0.3802, 0.9274, 0.7249], ["O", 0.7595, 0.7273, 0.8627], ["Si", 0.8634, 0.2203, 0.6933], ["O", 0.5161, 0.0444, 0.6545], ["Si", 0.6581, 0.6132, 0.7467], ["O", 0.6459, 0.1154, 0.8868], ["O", 0.494, 0.4878, 0.9619], ["Si", 0.1164, 0.7578, 0.8158], ["O", 0.0125, 0.991, 0.6579], ["Tm", 0.7451, 0.257, 0.9286], ["O", 0.0359, 0.7149, 0.9163], ["O", 0.7946, 0.7307, 0.7655], ["Si", 0.0095, 0.0982, 0.73], ["Si", 0.5445, 0.3622, 0.8156], ["O", 0.6551, 0.3153, 0.6518], ["O", 0.3791, 0.2983, 0.8057], ["Tm", 0.839, 0.8215, 0.6856], ["Tm", 0.4482, 0.106, 0.8745], ["O", 0.9864, 0.7545, 0.8368], ["O", 0.4143, 0.5315, 0.8449], ["O", 0.2683, 0.7953, 0.8328], ["O", 0.6478, 0.6871, 0.7144], ["O", 0.0123, 0.9879, 0.8653], ["O", 0.274, 0.1585, 0.8933], ["O", 0.1929, 0.4753, 0.777], ["O", 0.6895, 0.8431, 0.9624], ["O", 0.8543, 0.6493, 0.9646], ["Tm", 0.9965, 0.7536, 0.75], ["Tm", 0.7617, 0.5273, 0.8618], ["O", 0.0551, 0.1632, 0.7625], ["O", 0.6703, 0.3314, 0.9648], ["O", 0.9436, 0.3545, 0.8993], ["O", 0.6601, 0.5313, 0.8165], ["Tm", 0.1926, 0.0166, 0.6889], ["Si", 0.9022, 0.85, 0.8447], ["O", 0.5053, 0.2093, 0.9201], ["O", 0.5353, 0.3134, 0.696], ["O", 0.1877, 0.342, 0.6567]]}, "definitions": "The barrier for holes is the channel's valence edge less the insulator's, and that for electrons is the insulator's conduction edge less the channel's. By our own rule, the glass's valence edge passes over one filled level for every 20 anions, which in oxides usually puts it 0.2 to 0.7 eV under the highest, and with nitrogen can put it further. Its conduction edge passes over up to as many empty levels that are spread over fewer than ten atoms.", "run_times": ["r²SCAN and HSE06 on the channel's crystal in our DFT code (8 atoms): 8 s on 16 vCPUs (Intel Xeon).", "melt, quench and vibrations of the glass with PET-MAD, 6 runs (110 atoms): 1,064 to 2,421 s each on 4 vCPUs (AMD EPYC, Intel Xeon).", "r²SCAN relaxation of the glass in our DFT code, 6 runs (110 atoms): 230 to 1,278 s each on 16 vCPUs (AMD EPYC, Intel Xeon).", "levels of the glass in our DFT code, once with HSE06 and twice with dielectric-dependent PBE0, 6 runs (110 atoms): 222 to 451 s each on 16 vCPUs (AMD EPYC, Intel Xeon).", "melt and quench of the insulator on the channel with PET-MAD, 10 runs (279 atoms): 735 to 2,079 s each on 16 vCPUs (AMD EPYC, Intel Xeon).", "r²SCAN relaxation of the stack in our DFT code, 10 runs (375 atoms): 223 to 399 s each on 16 vCPUs (AMD EPYC, Intel Xeon)."]}